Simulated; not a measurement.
{"material": "amorphous Y₇₃Hf₂₁Al₆ oxynitride with 40% N", "family": "amorphous high-κ oxides", "design": {"base": "Y", "second": "Al", "second_percent": 6, "third": "Hf", "third_percent": 21, "fourth": null, "fourth_percent": 0, "nitrogen": 40}, "nominal_atomic_percent": {"Al": 2.57, "Hf": 8.98, "N": 22.89, "O": 34.33, "Y": 31.23}, "method": "One cell of this glass, which learned potentials quenched from the melt and DFT then relaxed. One cell's values scatter about the glass's. Springs kept the hot anions from pairing. So fast a quench leaves more disorder than a real glass has, and the composition may really crystallise or unmix. VASP then calculated the cells in r²SCAN+rVV10 at one k-point, without spin. A cell counts as relaxed if no force is over 0.15 eV/Å. A learned potential proposes how the ions follow a strain or a field, and directions in which it slides are pinned. That can leave one cell's modulus a fifth too high. The moduli are Voigt's averages, an upper bound. Neighbours are counted within 1.32 times the cation's usual distance to its three nearest anions, and their means are over the cations. The mean bond length averages each kind of bond's median. The formation energy is from the elements' crystals and molecules, whose runs had their own cutoff and k-meshes, with no correction. The electrons' responses are plain r²SCAN's. The spectrum is of independent electrons on a finer mesh, with the empty bands raised by HSE06's shift. Tauc's line is fitted where α is 30,000 to 200,000 per cm, and no gap is given where it ends well below the cells' lowest transitions. The index is at 633 nm, from ε∞ in a finite field, with that spectrum's dispersion.", "check_against_measurements": {"summary": "Against measurements on dense films and bulk glasses of oxides and oxynitrides, this method's mean error, and its root-mean-square error in a change, were: density 1% low and 5% (45 cases); Young's modulus 18% low and 21% (29 cases); index 1% high and 3% (34 cases); dielectric constant κ 3% low and 37% (76 cases); Tauc gap 13% low and 23% (31 cases, and 1 with no value). Over amorphous materials of all sorts, they were 1% high and 2% for 50 bond lengths, and 1% high and 13% for 53 coordination numbers. No formation energy or thermal conductivity was compared.", "properties": {"density": {"bar": "met", "least_change_taken_as_resolved": "12%"}, "Young's modulus": {"bar": "missed, with an error in a change of 21% (23% among films), against a bar of 11% and 64% for predicting no change", "least_change_taken_as_resolved": "26%"}, "refractive index": {"bar": "missed, with an error in a change of 4.1% among films, against a bar of 3.5% and 19% for predicting no change", "least_change_taken_as_resolved": "7%"}, "dielectric constant κ": {"bar": "missed, with an error in a change of 37% (45% among films), against a bar of 15% and 90% for predicting no change", "least_change_taken_as_resolved": "57%"}, "Tauc gap": {"bar": "missed, with an error in a change of 23%, against a bar of 9% and 39% for predicting no change", "least_change_taken_as_resolved": "26%"}, "mean bond length": {"bar": "missed, with an error in a change of 2.7% among films, against a bar of 2% and 22% for predicting no change", "least_change_taken_as_resolved": "4%"}, "mean coordination number": {"bar": "missed, with an error in a change of 13% (15% among films), against a bar of 10% and 69% for predicting no change", "least_change_taken_as_resolved": "17%"}}}, "atoms_in_the_cell": {"Al": 2, "Hf": 9, "N": 22, "O": 33, "Y": 30}, "density_g_per_cm3": 6.007, "youngs_modulus_gpa": 110.503, "mean_coordination": 5.537, "mean_bond_length_angstrom": 2.258, "formation_energy_ev_per_atom": -2.885, "static_dielectric_constant": 21.3, "refractive_index": 2.271, "tauc_gap_ev": 3.615, "bulk_modulus_gpa": 107.509, "shear_modulus_gpa": 41.583, "electronic_dielectric_constant": 4.863, "hse06_gap_between_levels_at_gamma_ev": 3.172, "failures": [], "structure_from_the_learned_potential": {"cubic_cell_side_angstrom": 11.259, "positions_angstrom": {"Al": [[1.749, 1.422, 3.276], [7.109, 10.151, 2.075]], "Hf": [[4.548, 2.416, 5.517], [1.296, 8.722, 3.691], [9.663, 10.005, 6.211], [1.154, 7.959, 6.965], [8.621, 5.298, 10.332], [10.522, 2.662, 8.723], [9.606, 7.677, 8.648], [10.542, 2.303, 5.653], [6.849, 9.184, 4.981]], "N": [[1.67, 6.299, 10.921], [3.306, 8.302, 3.241], [9.034, 9.648, 8.125], [0.939, 1.895, 1.665], [8.062, 6.272, 8.604], [9.899, 7.044, 10.615], [6.057, 2.847, 4.002], [10.859, 0.48, 6.898], [3.351, 3.631, 9.672], [6.149, 10.583, 3.659], [2.413, 6.504, 7.706], [6.508, 0.551, 9.743], [9.784, 1.693, 3.913], [1.453, 10.812, 3.398], [5.574, 2.893, 7.335], [5.651, 9.179, 6.536], [10.714, 6.682, 7.232], [0.188, 8.034, 2.176], [8.248, 0.263, 1.762], [3.658, 4.208, 5.524], [2.661, 9.392, 6.563], [0.686, 3.561, 7.557]], "O": [[3.332, 1.027, 6.563], [5.914, 7.471, 4.351], [9.051, 3.354, 1.099], [3.458, 4.259, 1.324], [0.429, 8.724, 8.865], [8.718, 8.371, 5.315], [5.051, 6.179, 9.392], [1.168, 2.134, 4.837], [10.412, 4.185, 9.969], [9.168, 5.549, 3.005], [1.542, 7.004, 5.048], [5.602, 9.617, 1.265], [10.725, 4.29, 4.949], [4.863, 9.025, 9.208], [5.417, 6.249, 6.694], [2.603, 9.484, 11.022], [7.434, 3.67, 9.68], [0.77, 1.516, 9.653], [9.315, 1.129, 9.548], [7.763, 5.057, 5.495], [3.504, 1.422, 3.737], [5.6, 5.367, 2.532], [4.262, 6.962, 0.639], [0.142, 9.268, 5.452], [0.95, 4.832, 2.121], [6.115, 3.004, 0.674], [11.211, 10.585, 0.094], [7.414, 5.862, 0.604], [7.776, 8.522, 2.322], [9.036, 2.669, 7.229], [3.539, 0.59, 9.455], [3.934, 0.673, 1.097], [7.994, 11.048, 5.756]], "Y": [[5.337, 2.397, 9.57], [5.64, 7.578, 2.2], [10.611, 3.618, 2.724], [5.725, 5.192, 4.744], [4.561, 2.603, 2.183], [1.477, 4.814, 5.704], [7.592, 1.107, 3.928], [3.951, 7.798, 5.547], [2.383, 2.164, 8.298], [1.978, 0.376, 0.027], [4.935, 10.554, 10.737], [9.348, 7.22, 1.66], [10.563, 0.166, 2.126], [0.574, 8.382, 11.217], [10.812, 10.798, 9.142], [1.66, 3.819, 0.266], [7.481, 4.282, 2.257], [3.35, 7.557, 9.959], [1.521, 11.179, 5.719], [7.839, 0.56, 8.016], [5.134, 5.084, 0.047], [6.248, 7.631, 8.159], [2.426, 6.377, 1.85], [7.975, 1.692, 0.031], [4.006, 10.506, 2.849], [4.068, 4.955, 7.819], [0.708, 5.573, 8.96], [7.445, 4.221, 7.476], [4.243, 10.491, 7.597], [9.487, 6.212, 5.219]]}}, "structure_relaxed_by_dft": {"cubic_cell_side_angstrom": 11.259, "positions_angstrom": {"Al": [[1.747, 1.419, 3.279], [7.11, 10.158, 2.073]], "Hf": [[4.535, 2.426, 5.502], [1.289, 8.72, 3.691], [9.66, 10.006, 6.216], [1.154, 7.972, 6.973], [8.644, 5.268, 10.354], [10.522, 2.647, 8.713], [9.607, 7.659, 8.644], [10.534, 2.307, 5.655], [6.857, 9.188, 4.981]], "N": [[1.679, 6.307, 10.916], [3.312, 8.299, 3.239], [9.027, 9.641, 8.131], [0.938, 1.903, 1.67], [8.071, 6.25, 8.618], [9.914, 7.028, 10.61], [6.04, 2.845, 3.991], [10.853, 0.477, 6.916], [3.321, 3.632, 9.674], [6.14, 10.575, 3.655], [2.423, 6.5, 7.69], [6.512, 0.555, 9.748], [9.764, 1.71, 3.911], [1.45, 10.809, 3.397], [5.562, 2.888, 7.332], [5.669, 9.184, 6.549], [10.729, 6.668, 7.231], [0.174, 8.033, 2.178], [8.245, 0.277, 1.763], [3.652, 4.22, 5.524], [2.669, 9.4, 6.556], [0.683, 3.549, 7.543]], "O": [[3.333, 1.035, 6.548], [5.902, 7.473, 4.374], [9.05, 3.379, 1.079], [3.462, 4.283, 1.315], [0.426, 8.716, 8.86], [8.723, 8.362, 5.329], [5.056, 6.167, 9.396], [1.157, 2.117, 4.834], [10.444, 4.173, 9.965], [9.162, 5.548, 3.011], [1.549, 7.023, 5.055], [5.613, 9.632, 1.253], [10.73, 4.29, 4.945], [4.865, 9.022, 9.205], [5.431, 6.239, 6.71], [2.606, 9.492, 11.026], [7.458, 3.652, 9.68], [0.772, 1.499, 9.628], [9.312, 1.131, 9.55], [7.772, 5.043, 5.5], [3.499, 1.428, 3.737], [5.609, 5.384, 2.536], [4.273, 6.979, 0.634], [0.145, 9.271, 5.457], [0.954, 4.843, 2.123], [6.101, 2.999, 0.662], [11.208, 10.582, 0.106], [7.435, 5.846, 0.607], [7.764, 8.529, 2.346], [9.042, 2.669, 7.22], [3.547, 0.599, 9.439], [3.929, 0.683, 1.083], [8.002, 11.042, 5.744]], "Y": [[5.306, 2.379, 9.575], [5.615, 7.601, 2.222], [10.614, 3.629, 2.722], [5.743, 5.205, 4.758], [4.545, 2.613, 2.174], [1.474, 4.832, 5.7], [7.578, 1.109, 3.932], [3.937, 7.781, 5.559], [2.383, 2.161, 8.282], [1.969, 0.376, 0.022], [4.928, 10.553, 10.731], [9.333, 7.225, 1.671], [10.559, 0.177, 2.122], [0.572, 8.366, 11.221], [10.808, 10.793, 9.159], [1.656, 3.842, 0.256], [7.48, 4.276, 2.272], [3.357, 7.563, 9.964], [1.52, 11.181, 5.72], [7.835, 0.543, 8.022], [5.16, 5.102, 0.06], [6.257, 7.626, 8.168], [2.441, 6.375, 1.845], [7.966, 1.703, 0.016], [4.005, 10.516, 2.839], [4.067, 4.954, 7.83], [0.723, 5.56, 8.948], [7.443, 4.224, 7.492], [4.248, 10.494, 7.588], [9.497, 6.2, 5.216]]}}, "run_times": ["melt and quench on the learned potential PET-MAD-S 1.6 (with VASP's single points, to correct its pressure), 6 runs (96 to 105 atoms): 7,631 to 12,032 s each on 4 vCPUs (AMD EPYC).", "r²SCAN+rVV10 relaxation in VASP, 6 runs (96 to 105 atoms): 214 to 755 s each on 16 vCPUs (AMD EPYC).", "r²SCAN response to a field in VASP, 4 runs (96 to 105 atoms): 1,015 to 3,141 s each on 16 vCPUs (AMD EPYC, Intel Xeon).", "r²SCAN+rVV10 force constants in VASP, 4 runs (96 to 105 atoms): 339 to 769 s each on 16 vCPUs (AMD EPYC, Intel Xeon).", "r²SCAN+rVV10 elastic constants in VASP, 6 runs (96 to 105 atoms): 941 to 1,404 s each on 16 vCPUs (AMD EPYC, Intel Xeon).", "HSE06 levels in VASP, 4 runs (96 to 105 atoms): 258 to 460 s each on 16 vCPUs (AMD EPYC, Intel Xeon).", "r²SCAN optical spectrum in VASP, 4 runs (96 to 105 atoms): 550 to 980 s each on 16 vCPUs (AMD EPYC, Intel Xeon)."]}